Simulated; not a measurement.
{"formula": "BaPb3O4", "space_group": "P-62c", "property": "orbital make-up of the electronic states", "method": {"name": "r²SCAN, with Löwdin's projections of the states", "program": "our DFT code", "known_error": "In our tests on 61 crystals, our DFT code and VASP agreed within 0.05 eV on a centre and 1 point on a share nine times in ten, but another choice of orbitals often changes a share by 10 to 60% of itself, and typically moves a centre by 0.1 eV, or by 0.3 for an early metal's d and 0.7 for a metal's p."}, "notes": ["Our DFT code projects the states on free atoms' orbitals, made orthogonal by Löwdin's method, and our own script averages over energy, so counts and shares are approximate.", "A shell's centre is the mean energy of the middle 80% of its filled states, over all its element's atoms, and its marks are the means around their 10% and 90% points. Its count includes its share of the bonds, so a formally empty shell has one too.", "What a shell has below the lowest energy that is counted, as in the 2s bands of N, O and F, is left out, so its count can be short.", "Energies are from the valence-band top, and states are counted down to −12 eV, or −17 for Ba 5p and Pb 6s. A shell may have gaps between its marks, so its centre is a mean and needn't be a level. Weight in a distant band can pull a mark far out, and the centre too.", "The shares of the highest filled and the lowest empty state are means over any states that are degenerate with them. Those within 0.3 eV can differ, since a flatter band nearby can outweigh that state.", "The rest of the states lies in shells that aren't named, such as most elements' outer s, or in no orbital, as between the atoms. Most metals' empty p shells aren't projected on, so their neighbours' counts and shares take in part of that weight.", "The empty d shell of Ba is projected on for the shares, and not for the counts.", "The d shell of Ba is wide enough to take in part of the neighbours' states, so its weight in the filled states can be too high.", "These states are calculated without spin–orbit coupling, which would split Ba 5p and Pb 6p.", "The remaining notes are on the crystal's structure and ground state.", "The gap in r²SCAN is typically 20 to 30% too narrow, by our tests."], "values": {"filled_shells": {"Ba 5p": {"electrons_per_atom": 5.9, "centre_eV": -11.5, "lower_mark_eV": -11.6, "upper_mark_eV": -11.3}, "Pb 6s": {"electrons_per_atom": 1.6, "centre_eV": -5.92, "lower_mark_eV": -7.7, "upper_mark_eV": -0.7}, "Pb 6p": {"electrons_per_atom": 1.3, "centre_eV": -2.24, "lower_mark_eV": -4.5, "upper_mark_eV": -0.6}, "O 2p": {"electrons_per_atom": 5.0, "centre_eV": -1.92, "lower_mark_eV": -4.8, "upper_mark_eV": -0.7}}, "shares_within_0.3_eV_of_the_valence_band_top_percent": {"O 2p": 63, "Pb 6s": 18, "Pb 6p": 15, "Ba 5d": 3, "the rest": 2}, "shares_within_0.3_eV_of_the_conduction_band_bottom_percent": {"Pb 6p": 66, "O 2p": 12, "Pb 6s": 5, "Ba 5d": 1, "the rest": 15}, "shares_of_the_highest_filled_state_percent": {"O 2p": 62, "Pb 6s": 19, "Pb 6p": 12, "Ba 5d": 5, "the rest": 2}, "shares_of_the_lowest_empty_state_percent": {"Pb 6p": 68, "O 2p": 9, "Pb 6s": 6, "Ba 5d": 1, "the rest": 16}}, "structure": {"cell": {"a": 7.892, "c": 6.233}, "sites": [["Ba", "2c", "1/3", "2/3", 0.25], ["Pb", "6h", 0.3458, 0.1653, 0.25], ["O", "2d", "2/3", "1/3", 0.25], ["O", "6g", 0.3959, 0, 0]], "relaxed_in": "r²SCAN", "starting_structure": "a calculated one from the Materials Project"}, "ground_state": {"method": "r²SCAN", "program": "our DFT code", "energy_above_hull_meV_per_atom": 0, "magnetic_order": "none"}, "notes_on_the_results": {"notes": ["The highest energy at which Ba 5p holds most of the states is −11.30 eV, and the next band begins 3.35 eV above that."]}, "run_times": {"this_property": ["Our DFT code, r²SCAN single point with density of states, 2 runs (16 atoms, 4×4×4 k-mesh, 576-point k-mesh for the density of states): 46 to 60 s each on 16 vCPUs (Intel Xeon).", "Of these, the runs added for the analysis of the shells (methods run: r²SCAN) used 12 vCPU-minutes.", "Of these, the runs added for the analysis of the band edges (methods run: r²SCAN) used 16 vCPU-minutes.", "A calculation may also rest on runs that weren't added for it."]}}